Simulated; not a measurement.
{"formula": "Li2TlCrF6", "space_group": "C2/c", "property": "magnetocrystalline anisotropy and orbital moments", "method": {"name": "r²SCAN with spin–orbit coupling, in the projected form, by second variation", "program": "dft", "known_error": "On insulators with first-row d³ or high-spin d⁵ ions in our tests, it missed the measured anisotropy by up to 0.35 meV per magnetic atom. On eight of those in the DFT code, second variation missed by up to 0.13 meV, which was half of that crystal's measured value, and gave the wrong sign for one with a tiny anisotropy. r²SCAN has no unique form for spins that can tilt. On 60 random magnets with small cells, in the DFT code but with older PAW data and coarser k-meshes, the spin–orbit part in its multicollinear form, which we trust less, differed from the projected form's by a median of 21%, and had the other sign for 6. In the projected form, second variation came within 10% of self-consistent runs for 56 of the 58 of those that had both."}, "notes": ["These values belong to the calculated collinear order, which may well not be the real one, and another order would have others.", "With so heavy an element, second variation can be a third off a self-consistent result.", "The anisotropy is for 0 K, and includes the dipolar energy. We haven't tested the orbital moments against measurements.", "The remaining notes are on the crystal's structure and ground state.", "In our tests on five chlorides and bromides, the gap in r²SCAN with a U was up to 1.5 eV too narrow. We have tested no fluoride, whose gap may be several eV too narrow.", "With spin–orbit coupling a gap in r²SCAN+U is usually too narrow, so it needn't be nearer the real one than the gap without.", "r²SCAN+U can choose the wrong magnetic order, or give one to a crystal that really has none."], "caution": "Some of these results are doubtful; see the notes after them.", "values": {"anisotropy_constant_MJ_per_m3": 0.017, "anisotropy_energy_meV_per_magnetic_atom": 0.014, "easy_axis": "[−0.83 0 1]", "hard_axis": "b", "direction_is_clear_of_the_known_error": false, "spin_magnetisation_T": 0.27, "orbital_moments_μB": {"spins along [−0.83 0 1]": {"Cr": -0.026}, "spins along [0.64 0 1]": {"Cr": -0.025}}}, "structure": {"cell": {"a": 8.265, "b": 10.485, "c": 6.005, "beta": 90.48}, "sites": [["Li", "8f", 0.152, 0.1006, 0.1754], ["Tl", "4e", 0, 0.404, 0.25], ["Cr", "4e", 0, 0.8093, 0.25], ["F", "8f", 0.0557, 0.1829, 0.443], ["F", "8f", 0.15, 0.3227, 0.8212], ["F", "8f", 0.1564, 0.0603, 0.8231]], "relaxed_in": "r²SCAN+U (U = 1 eV on Cr)", "starting_structure": "a calculated one from the Alexandria database"}, "ground_state": {"method": "r²SCAN+U", "program": "dft", "energy_above_hull_meV_per_atom": 28, "magnetic_order": "ferromagnetic", "kind_of_order_is_decided_in_this_method": false}, "notes_on_the_results": {"notes": ["Spin–orbit coupling is added to the collinear state by second variation. In r²SCAN the spin moments within atomic spheres are Cr 2.39 μB. This calculation leaves out the U, so its moments and gap differ from the ground state's. Without spin–orbit coupling, and on a rough k-mesh, the gap is about 3.4 eV.", "The easiest direction comes out as [−0.83 0 1]. Spins along [0.64 0 1] cost 0.0139 meV per magnetic atom more, and along b, the hardest, 0.0269. The barrier between the first two is K = 0.0171 MJ/m³. K is less than semilocal functionals usually miss by in an insulator, so which direction is easier isn't settled.", "In meV per magnetic atom, the energy along [0.64 0 1] less that along [−0.83 0 1] is made of +0.0151 from spin–orbit coupling in second variation and −0.0012 from the dipolar fields between the atoms (without a sample's shape). Half the change in each element's spin–orbit energy is Li +0.0000, Tl −0.0050, Cr +0.0193, F +0.0006. That splits what two elements cause together equally between them, and would add up to the first part if second order were exact.", "Orbital moments are means over a site's atoms, projected on orthogonalised (Löwdin) atomic orbitals, in second variation, and positive where parallel to the atom's spin.", "The anisotropy field 2|K|/M would be 0.160 T and the hardness 0.55, but no field, magnetic hardness or energy product is given as a value, since K's sign isn't settled.", "The dipolar part is summed over the spin density of the run without spin–orbit coupling. It leaves out each atom's field on itself, taking an atom to be all the points that lie nearest to it. With touching spheres as the atoms, it would be +0.0016 meV per magnetic atom, in place of −0.0012.", "In its projected form, r²SCAN sees the spin density only along the direction that is being tested, so a tilt of the spins away from that direction has no exchange field.", "The finest k-mesh has 288 points, with a smearing of 0.05 eV. The directions are compared by their free energies at that smearing. The PAW data and the cutoff, of 627 eV, are the defaults of the DFT code.", "The remaining notes are on the crystal's structure and ground state.", "The magnetic order is undecided, since the lowest states are too close to rank with confidence.", "The gap depends on the order: in r²SCAN+U and on the same k-points, another state, with opposed spins and no net moment, has a gap that is 0.22 eV wider."]}, "run_times": {"this_property": ["r²SCAN single point (20 atoms, 36 k-points, spin-polarised): 54 s on 4 vCPUs (Intel Xeon).", "NumPy and SciPy, dipolar sum over the spin density: 40 s on 4 vCPUs (Intel Xeon).", "r²SCAN single point with force-theorem magnetic anisotropy, continued from the converged state (20 atoms, 36 k-points, 288-point k-mesh for the non-self-consistent bands, spin-polarised): 6.0 min on 4 vCPUs (Intel Xeon).", "Together these used 30 vCPU-minutes."]}}